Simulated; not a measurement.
{"material": "amorphous SiO₂/largely crystalline HfO₂ with an oxide layer of 75% Ga and 25% W", "family": "dipole layers between amorphous silica and largely crystalline hafnia", "design": {"dopant": "W", "codopant": "Ga", "share": 75}, "added_cations_1e14_per_cm2": {"Ga": 5.44, "W": 1.81}, "method": "Learned potentials made this structure. NEP89 quenched the two films, and PET-MAD relaxed them, and then, with every mass set to 25 u, melted the middle of the stack at 5000 K, held it at 3200 K for 4.5 ps, cooled it to 1400 K in 9 ps and then to 100 K, and relaxed it. r²SCAN at 500 eV (PAW, Γ point, dipole correction) then relaxed it for up to 12 steps, towards 0.12 eV/Å. Atoms tagged 0 stayed where the potentials put them, and those tagged 2 moved as one body. The undoped stacks' and crystalline oxides' values were calculated beforehand in the DFT code, with the same PAW files. A threshold shift is the vacuum step of a blank, which is the same stack with a layer of HfO₂, less this stack's.", "check_against_measurements": "This method missed its check: for six elements, differences between mean shifts were 0.32 V off, where 0.25 was allowed and predicting no change gives 0.44. That supports a large change's direction, and not its size. The other quantities are unchecked. No measured shift was compared for Ga. No measured shift was compared for W.", "limits": "There is no silicon channel, gate metal or fixed charge, and the layer was put at the interface by hand. The potentials have no explicit long-range electrostatics. PET-MAD's energies favour large dipoles more than r²SCAN's do, so it probably exaggerates differences between layers. The slab's free faces can set its gap. The melt's height is fixed by an assumed volume for each oxide, which the added thickness mostly repeats.", "note": "This is one small glass. Its step scatters from glass to glass by 0.6 to 1.2 V, depending on the layer, so only the mean of many is a prediction. A state's shares are as the DFT code divides it among the atoms, and another division would give other shares.", "zero_of_the_shifts": "The blank only adds HfO₂ to HfO₂, which should shift nothing, yet its vacuum step lies 0.26 ± 0.05 V from that of the stack with no layer, for an unknown cause. So the zero of these shifts is unsure by about that much, and those from the blank were mostly more negative than the measured ones.", "threshold_shift_of_all_cells_V": {"mean": 0.185, "standard_error": 0.071, "cells": 127, "mean_from_the_stack_with_no_layer": 0.453}, "r2SCAN": {"vacuum_step_hafnia_less_silica_eV": -2.322, "slab_gap_eV": 3.429, "highest_filled_state_shares": {"Si": 0.03, "O": 0.96, "Hf": 0.0, "Ga": 0.01, "W": 0.0}, "lowest_empty_state_shares": {"Si": 0.0, "O": 0.37, "Hf": 0.03, "Ga": 0.03, "W": 0.57}, "threshold_shift_V": 0.778, "largest_force_left_eV_per_angstrom": 0.101, "dopants": {"Ga": {"effective_coordination_number": 4.1, "oxygen_bond_angstrom": 1.872, "share_of_its_oxygens_on_Si": 0.41, "share_of_its_oxygens_on_Hf": 0.45}, "W": {"effective_coordination_number": 4.26, "oxygen_bond_angstrom": 1.808, "share_of_its_oxygens_on_Si": 0.0, "share_of_its_oxygens_on_Hf": 0.56}}, "Si_O_Si_bridges": 42, "oxygens_on_one_Si": 12, "O_O_bonds": 0}, "structure_from_the_learned_potentials": {"cell_angstrom": [10.5, 10.5, 29.0], "elements": "Si O Si Si Si O O O O Si O O Si O O O O O Si O O Si O O Si Si O Si O Si O O O O Si O O Si O Si O O O Si Si O Si Si Si O Si O O O Si O O O O O O O O Si O O O O O Si O O Hf O Hf O O O O O O Hf O O O Hf Hf O Hf O O Hf Hf Hf O O Hf O Hf O O Hf Hf Hf O Hf O O O Hf O O Hf Hf Hf O O O O O O Hf O O Hf O O O O O O O O O O Hf O O Hf Hf O O O O O Ga W O O O O W O O Ga Ga O Ga Ga O Ga O O O O O O", "tags": "00001001110001000001110011011001110110111000011011000011100110111100100022121212221221212222211121112112212222112212212112211122222111111211111111111111111111111111111", "positions_angstrom": [[8.664, 9.329, 6.252], [10.185, 8.838, 6.191], [7.684, 6.596, 6.105], [7.259, 2.282, 8.531], [9.142, 7.525, 11.052], [2.057, 10.131, 6.173], [5.978, 1.662, 7.737], [3.409, 6.011, 12.179], [5.325, 7.71, 11.834], [2.832, 2.381, 9.11], [9.453, 3.037, 5.258], [3.985, 9.291, 7.648], [4.941, 5.082, 6.278], [10.359, 0.358, 9.596], [10.035, 4.465, 7.507], [1.264, 8.725, 8.236], [8.048, 9.364, 7.772], [1.68, 3.224, 8.304], [7.469, 8.053, 8.571], [6.042, 10.345, 18.252], [3.741, 7.321, 9.745], [3.231, 6.592, 13.667], [6.226, 5.941, 5.762], [8.746, 0.332, 5.641], [5.289, 4.404, 9.212], [4.455, 6.614, 11.047], [8.416, 2.32, 7.415], [9.399, 1.412, 10.522], [4.125, 3.303, 9.341], [5.539, 1.998, 6.191], [4.389, 0.881, 5.921], [3.294, 8.251, 13.731], [10.388, 8.14, 10.219], [7.939, 1.462, 9.764], [3.386, 0.126, 6.962], [2.685, 1.617, 10.544], [0.702, 4.967, 9.992], [2.026, 5.938, 6.125], [9.387, 0.769, 11.982], [3.242, 0.093, 10.841], [6.752, 3.716, 9.085], [6.88, 1.986, 5.268], [7.811, 8.13, 5.504], [4.512, 8.522, 8.949], [0.859, 4.606, 8.421], [9.756, 3.039, 10.768], [0.664, 5.106, 14.273], [1.22, 8.806, 6.615], [10.178, 4.584, 11.213], [5.322, 5.373, 10.494], [9.922, 4.499, 5.878], [8.8, 5.603, 5.483], [1.813, 5.718, 7.726], [5.887, 7.891, 8.43], [1.761, 4.986, 19.037], [0.256, 4.624, 12.753], [3.816, 0.111, 12.342], [4.932, 5.23, 7.882], [3.539, 5.602, 5.66], [9.188, 8.269, 12.487], [8.062, 6.733, 17.746], [0.9, 5.006, 5.362], [4.458, 9.823, 10.001], [0.695, 9.406, 9.63], [7.862, 7.963, 10.126], [9.156, 5.884, 11.172], [4.967, 3.49, 5.967], [1.839, 7.519, 5.872], [2.749, 8.147, 16.388], [8.409, 1.913, 5.844], [7.998, 6.759, 7.719], [3.024, 1.074, 8.206], [6.09, 5.091, 22.216], [7.201, 3.342, 21.926], [7.176, 1.64, 18.282], [9.923, 10.339, 21.728], [10.01, 5.54, 15.295], [7.532, 1.592, 23.74], [5.859, 8.482, 16.187], [4.723, 1.589, 23.692], [9.922, 3.334, 21.724], [3.425, 10.339, 23.315], [5.239, 6.796, 17.911], [1.953, 10.338, 21.923], [7.203, 10.344, 21.926], [4.48, 10.251, 19.611], [0.838, 1.588, 22.205], [5.764, 5.134, 19.974], [0.84, 8.589, 22.208], [2.281, 8.59, 23.738], [2.28, 1.591, 23.731], [8.678, 3.339, 23.313], [0.84, 5.088, 22.206], [9.662, 3.392, 19.587], [9.044, 0.844, 17.675], [0.916, 3.727, 18.4], [6.09, 8.593, 22.214], [6.197, 9.473, 13.801], [1.798, 8.404, 18.272], [0.587, 5.348, 20.125], [4.674, 10.342, 21.732], [4.23, 6.634, 19.688], [10.18, 0.015, 16.169], [8.677, 10.341, 23.315], [7.534, 5.09, 23.742], [1.911, 1.394, 18.373], [9.975, 1.59, 23.684], [4.724, 5.09, 23.69], [1.952, 6.839, 21.924], [6.087, 1.592, 22.215], [3.146, 4.699, 19.904], [2.47, 6.324, 18.382], [3.426, 6.838, 23.316], [3.423, 3.339, 23.315], [9.669, 10.445, 19.57], [9.92, 6.838, 21.724], [4.724, 8.588, 23.688], [3.062, 10.249, 18.134], [2.281, 5.089, 23.736], [0.818, 10.032, 14.136], [5.818, 1.554, 20.071], [8.68, 6.839, 23.316], [7.534, 8.595, 23.741], [0.555, 1.56, 19.953], [4.437, 3.101, 19.586], [3.252, 8.408, 19.719], [4.672, 6.839, 21.731], [9.976, 5.087, 23.681], [4.672, 3.339, 21.732], [1.953, 3.341, 21.919], [9.976, 8.584, 23.684], [8.356, 3.432, 18.045], [0.502, 8.56, 20.073], [8.433, 8.769, 19.463], [1.275, 1.448, 16.345], [6.784, 8.429, 18.156], [3.194, 2.849, 17.739], [7.202, 6.842, 21.931], [7.038, 4.961, 18.271], [9.514, 6.992, 19.625], [1.609, 6.532, 14.08], [6.625, 3.32, 13.823], [3.288, 1.486, 19.936], [6.541, 4.767, 16.238], [8.113, 9.273, 16.785], [4.41, 7.283, 16.224], [6.018, 3.218, 15.405], [5.754, 8.423, 19.997], [8.091, 7.399, 14.868], [8.732, 10.25, 14.604], [8.551, 5.165, 19.796], [7.384, 8.97, 15.068], [1.682, 4.054, 14.913], [8.5, 1.638, 19.934], [4.721, 9.138, 12.766], [2.54, 2.862, 15.921], [0.105, 7.02, 17.984], [9.552, 6.941, 16.352], [9.831, 9.892, 13.013], [6.85, 1.803, 16.18], [1.668, 8.51, 14.81], [4.201, 6.088, 14.859], [0.106, 8.493, 15.953], [0.57, 10.085, 18.05], [5.833, 3.239, 18.175], [1.931, 9.641, 10.651], [4.25, 2.81, 15.234]]}, "structure_after_r2SCAN": {"cell_angstrom": [10.5, 10.5, 29.0], "elements": "Si O Si Si Si O O O O Si O O Si O O O O O Si O O Si O O Si Si O Si O Si O O O O Si O O Si O Si O O O Si Si O Si Si Si O Si O O O Si O O O O O O O O Si O O O O O Si O O Hf O Hf O O O O O O Hf O O O Hf Hf O Hf O O Hf Hf Hf O O Hf O Hf O O Hf Hf Hf O Hf O O O Hf O O Hf Hf Hf O O O O O O Hf O O Hf O O O O O O O O O O Hf O O Hf Hf O O O O O Ga W O O O O W O O Ga Ga O Ga Ga O Ga O O O O O O", "tags": "00001001110001000001110011011001110110111000011011000011100110111100100022121212221221212222211121112112212222112212212112211122222111111211111111111111111111111111111", "positions_angstrom": [[8.664, 9.329, 6.252], [10.185, 8.838, 6.191], [7.684, 6.596, 6.105], [7.259, 2.282, 8.531], [9.099, 7.338, 10.972], [2.057, 10.131, 6.173], [5.978, 1.662, 7.737], [3.077, 5.85, 11.875], [5.049, 7.55, 11.879], [2.819, 2.371, 9.106], [9.453, 3.037, 5.258], [3.985, 9.291, 7.648], [4.941, 5.082, 6.278], [10.235, 0.199, 9.576], [10.035, 4.465, 7.507], [1.264, 8.725, 8.236], [8.048, 9.364, 7.772], [1.68, 3.224, 8.304], [7.469, 8.053, 8.571], [5.477, 9.755, 18.019], [3.687, 7.291, 9.632], [2.87, 6.302, 13.397], [6.226, 5.941, 5.762], [8.746, 0.332, 5.641], [5.283, 4.372, 9.192], [4.275, 6.51, 10.94], [8.416, 2.32, 7.415], [9.278, 1.25, 10.462], [4.135, 3.257, 9.332], [5.539, 1.998, 6.191], [4.389, 0.881, 5.921], [2.894, 7.959, 13.577], [10.365, 7.978, 10.179], [7.819, 1.342, 9.727], [3.386, 0.126, 6.962], [2.626, 1.595, 10.532], [0.656, 4.884, 9.993], [2.026, 5.938, 6.125], [9.204, 0.634, 11.945], [3.126, 0.058, 10.844], [6.764, 3.715, 9.09], [6.88, 1.986, 5.268], [7.811, 8.13, 5.504], [4.512, 8.522, 8.949], [0.859, 4.606, 8.421], [9.676, 2.866, 10.583], [0.358, 4.738, 14.135], [1.22, 8.806, 6.615], [10.045, 4.391, 11.078], [5.26, 5.328, 10.481], [9.922, 4.499, 5.878], [8.8, 5.603, 5.483], [1.813, 5.718, 7.726], [5.887, 7.891, 8.43], [1.191, 4.384, 18.809], [0.032, 4.258, 12.621], [3.579, 0.018, 12.385], [4.932, 5.23, 7.882], [3.539, 5.602, 5.66], [9.137, 7.99, 12.445], [7.509, 6.175, 17.505], [0.9, 5.006, 5.362], [4.378, 9.777, 10.055], [0.627, 9.295, 9.622], [7.833, 7.92, 10.125], [9.039, 5.701, 11.04], [4.967, 3.49, 5.967], [1.839, 7.519, 5.872], [2.316, 7.603, 16.209], [8.409, 1.913, 5.844], [7.998, 6.759, 7.719], [3.024, 1.074, 8.206], [5.457, 4.479, 21.96], [6.568, 2.729, 21.669], [6.615, 1.043, 18.02], [9.29, 9.727, 21.472], [9.62, 5.132, 15.058], [6.899, 0.98, 23.483], [5.442, 7.909, 15.961], [4.09, 0.976, 23.435], [9.289, 2.722, 21.468], [2.792, 9.726, 23.058], [4.709, 6.183, 17.66], [1.32, 9.726, 21.666], [6.57, 9.731, 21.67], [3.899, 9.677, 19.351], [0.205, 0.976, 21.949], [5.159, 4.512, 19.705], [0.207, 7.976, 21.951], [1.648, 7.977, 23.481], [1.647, 0.979, 23.475], [8.044, 2.726, 23.056], [0.206, 4.475, 21.95], [9.06, 2.768, 19.328], [8.571, 0.363, 17.476], [0.368, 3.088, 18.21], [5.457, 7.98, 21.958], [5.797, 9.295, 13.792], [1.231, 7.826, 17.998], [-0.01, 4.772, 19.855], [4.041, 9.729, 21.476], [3.644, 6.04, 19.42], [9.793, -0.417, 15.984], [8.044, 9.729, 23.058], [6.901, 4.477, 23.486], [1.365, 0.864, 18.212], [9.342, 0.977, 23.428], [4.091, 4.478, 23.434], [1.319, 6.226, 21.668], [5.454, 0.98, 21.959], [2.551, 4.113, 19.705], [1.888, 5.716, 18.134], [2.793, 6.225, 23.06], [2.79, 2.726, 23.059], [9.09, 9.854, 19.325], [9.287, 6.225, 21.468], [4.09, 7.976, 23.431], [2.513, 9.72, 17.891], [1.648, 4.476, 23.48], [0.497, 9.709, 14.084], [5.22, 0.964, 19.811], [8.046, 6.227, 23.059], [6.9, 7.983, 23.485], [-0.044, 0.97, 19.752], [3.892, 2.544, 19.326], [2.676, 7.819, 19.435], [4.039, 6.227, 21.475], [9.342, 4.474, 23.425], [4.039, 2.727, 21.476], [1.32, 2.728, 21.663], [9.342, 7.972, 23.427], [7.792, 2.845, 17.782], [-0.082, 7.948, 19.824], [7.857, 8.178, 19.254], [0.796, 1.01, 16.17], [6.234, 7.848, 17.946], [2.686, 2.322, 17.562], [6.569, 6.23, 21.675], [6.48, 4.379, 17.987], [8.94, 6.393, 19.36], [1.267, 6.169, 13.876], [6.141, 2.624, 13.538], [2.712, 0.929, 19.734], [6.08, 4.137, 15.938], [7.63, 8.782, 16.655], [3.972, 6.76, 15.98], [5.554, 2.581, 15.128], [5.156, 7.811, 19.747], [7.701, 7.024, 14.605], [8.368, 9.853, 14.469], [7.959, 4.564, 19.529], [6.99, 8.591, 14.927], [1.329, 3.707, 14.866], [7.888, 1.034, 19.707], [4.336, 8.957, 12.743], [2.088, 2.366, 15.748], [-0.463, 6.486, 17.718], [9.06, 6.504, 16.075], [9.563, 9.681, 12.897], [6.348, 1.152, 15.925], [1.265, 8.098, 14.642], [3.839, 5.686, 14.526], [-0.296, 8.037, 15.768], [0.056, 9.561, 17.867], [5.297, 2.641, 17.9], [1.829, 9.592, 10.655], [3.768, 2.253, 15.018]]}, "run_times": ["melt and quench of 2 cells with the learned potential PET-MAD, 64 runs (167 atoms): 2,090 to 6,713 s each on 4 vCPUs (AMD EPYC, Intel Xeon).", "r²SCAN relaxation, 127 runs (167 atoms): 114 to 1,337 s each on 16 vCPUs (AMD EPYC, Intel Xeon).", "HSE06 single point, 4 runs (167 atoms): 432 to 1,443 s each on 16 vCPUs (AMD EPYC, Intel Xeon)."]}